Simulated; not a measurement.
{"formula": "Sc6ReO12", "space_group": "R-3", "property": "magnetic ordering temperature, exchange couplings and magnons", "method": {"name": "r²SCAN fit to collinear orders' energies, with a classical Monte Carlo", "program": "The DFT code and UppASD 6.0.2", "known_error": "On insulators in our tests, it came within a quarter of the measured ordering temperature for 8 of 17, and was mostly too high."}, "notes": ["These values belong to the calculated collinear order, which may well not be the real one, and another order would have others.", "The couplings are from the energies of collinear orders, with the relaxed crystal held. 6 runs were made, in cells of up to 38 atoms. The k-meshes have 48 to 60 points.", "They are fitted to E = −Σ J e·e over pairs of unit vectors, so a positive J favours parallel spins. There are 3 couplings, out to 8.7 Å, which take in those of longer bonds. They have as many terms as there are energies, so nothing tests the fit.", "The Curie–Weiss temperature is much rougher than an ordering temperature, and can have the wrong sign where couplings compete.", "A coupling's neighbours are the number of such pairs that an atom of its first site has, on average.", "With the same couplings, quantum spins S would have mean-field and Curie–Weiss temperatures (S + 1)/S times as large as these classical ones.", "The values leave out spin–orbit coupling.", "The remaining notes are on the crystal's structure and ground state.", "The magnetic orders were compared without spin–orbit coupling, which is strong on Re, and can change which is lowest.", "r²SCAN can choose the wrong magnetic order, or give one to a crystal that really has none."], "caution": "Some of these results are doubtful; see the notes after them.", "values": {"neel_temperature_K": null, "mean_field_temperature_K": 1.6, "curie_weiss_temperature_K": -0.8, "model_keeps_the_order": true, "magnon_bandwidth_meV": 1.1, "mean_spins_with_what_they_induce_μB": {"Re": 1.0}, "chief_couplings": [{"pair": "Re–Re", "distance_Å": 6.08, "neighbours": 6, "spins": "opposed", "J_meV": 0.01}, {"pair": "Re–Re", "distance_Å": 7.88, "neighbours": 6, "spins": "parallel", "J_meV": 0.02}, {"pair": "Re–Re", "distance_Å": 8.7, "neighbours": 2, "spins": "opposed", "J_meV": -0.2}]}, "structure": {"cell": {"a": 9.25, "c": 8.698}, "sites": [["Sc", "18f", 0.0329, 0.2489, 0.6401], ["Re", "3a", 0, 0, 0], ["O", "18f", 0.0243, 0.1858, 0.8818], ["O", "18f", 0.0245, 0.217, 0.3945]], "relaxed_in": "r²SCAN", "starting_structure": "a calculated one from the Materials Project"}, "ground_state": {"method": "r²SCAN", "program": "dft", "energy_above_hull_meV_per_atom": 14, "magnetic_order": "antiferromagnetic", "kind_of_order_is_decided_in_this_method": false}, "notes_on_the_results": {"notes": ["All of one atom's couplings add up to: Re +0.42 meV. In such a sum each counts as positive where it favours this order. In the model, parallel spins lie 0.31 meV per spin above this order, with the structure held.", "In the model this order is stable against every small turn, so no spiral, canting or other order lies lower.", "In a classical Monte Carlo (UppASD) it orders at 0.55 K, against 1.6 K in mean field. In two directions or three the order has next to no stiffness against a slow twist, since its couplings are weak there, or cancel. The Monte Carlo's figure then rests on what little holds the order together, and on the shape of the sample that was simulated, so it isn't given as a value. Whether and where the real crystal orders would also depend on quantum fluctuations and on the anisotropy, which is left out.", "The magnons are from linear spin-wave theory without anisotropy, and long waves travel at 0.96 km/s in the fastest direction and 0.11 in the slowest. But the long waves depend too much on distant couplings for that to be given as a value.", "The remaining notes are on the crystal's structure and ground state.", "The magnetic order is undecided, since the lowest states are too close to rank with confidence.", "The gap depends on the order: in r²SCAN and on the same k-points, another state, with a net moment of 1.0 μB per formula unit, has a gap that is 0.15 eV narrower.", "Without a U, the gap in r²SCAN of a compound with moments on an open d shell can be several times too narrow."]}, "run_times": {"this_property": ["r²SCAN single point, 6 runs (38 atoms, spin-polarised): from 13 s (50 k-points) to 31 s (60 k-points) on 16 vCPUs (AMD EPYC), summing to 2.1 min.", "UppASD, classical Heisenberg Monte Carlo temperature scan with the model's ground state and spin waves (2 spins and 14 couplings per cell, supercells of some thousands of spins): 14 s on 16 vCPUs (Intel Xeon).", "Together these used 38 vCPU-minutes."]}}